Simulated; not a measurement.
{"material": "amorphous Ti₆₄Zr₃₆ oxide", "family": "amorphous high-κ oxides", "design": {"base": "Zr", "second": "Ti", "second_percent": 64, "third": null, "third_percent": 0, "fourth": null, "fourth_percent": 0, "nitrogen": 0}, "nominal_atomic_percent": {"O": 66.67, "Ti": 21.33, "Zr": 12.0}, "method": "One cell of this glass, which learned potentials quenched from the melt and DFT then relaxed. One cell's values scatter about the glass's. Springs kept the hot anions from pairing. So fast a quench leaves more disorder than a real glass has, and the composition may really crystallise or unmix. VASP then calculated the cells in r²SCAN+rVV10 at one k-point, without spin. A cell counts as relaxed if no force is over 0.15 eV/Å. A learned potential proposes how the ions follow a strain or a field, and directions in which it slides are pinned. That can leave one cell's modulus a fifth too high. The moduli are Voigt's averages, an upper bound. Neighbours are counted within 1.32 times the cation's usual distance to its three nearest anions, and their means are over the cations. The mean bond length averages each kind of bond's median. The formation energy is from the elements' crystals and molecules, whose runs had their own cutoff and k-meshes, with no correction. The electrons' responses are plain r²SCAN's. The spectrum is of independent electrons on a finer mesh, with the empty bands raised by HSE06's shift. Tauc's line is fitted where α is 30,000 to 200,000 per cm, and no gap is given where it ends well below the cells' lowest transitions. The index is at 633 nm, from ε∞ in a finite field, with that spectrum's dispersion.", "check_against_measurements": {"summary": "Against measurements on dense films and bulk glasses of oxides and oxynitrides, this method's mean error, and its root-mean-square error in a change, were: density 1% low and 5% (45 cases); Young's modulus 18% low and 21% (29 cases); index 1% high and 3% (34 cases); dielectric constant κ 3% low and 37% (76 cases); Tauc gap 13% low and 23% (31 cases, and 1 with no value). Over amorphous materials of all sorts, they were 1% high and 2% for 50 bond lengths, and 1% high and 13% for 53 coordination numbers. No formation energy or thermal conductivity was compared.", "properties": {"density": {"bar": "met", "least_change_taken_as_resolved": "12%"}, "Young's modulus": {"bar": "missed, with an error in a change of 21% (23% among films), against a bar of 11% and 64% for predicting no change", "least_change_taken_as_resolved": "26%"}, "refractive index": {"bar": "missed, with an error in a change of 4.1% among films, against a bar of 3.5% and 19% for predicting no change", "least_change_taken_as_resolved": "7%"}, "dielectric constant κ": {"bar": "missed, with an error in a change of 37% (45% among films), against a bar of 15% and 90% for predicting no change", "least_change_taken_as_resolved": "57%"}, "Tauc gap": {"bar": "missed, with an error in a change of 23%, against a bar of 9% and 39% for predicting no change", "least_change_taken_as_resolved": "26%"}, "mean bond length": {"bar": "missed, with an error in a change of 2.7% among films, against a bar of 2% and 22% for predicting no change", "least_change_taken_as_resolved": "4%"}, "mean coordination number": {"bar": "missed, with an error in a change of 13% (15% among films), against a bar of 10% and 69% for predicting no change", "least_change_taken_as_resolved": "17%"}}}, "known_limit": "In the comparison with measurements, five of nine films with much La or Zr had a calculated κ of 1.6 to 1.8 times the measured one, though two of LaLuO₃ had a third too little. So a rise in κ that comes from adding either may not be real.", "atoms_in_the_cell": {"O": 66, "Ti": 21, "Zr": 12}, "density_g_per_cm3": 4.695, "youngs_modulus_gpa": 128.886, "mean_coordination": 6.182, "mean_bond_length_angstrom": 2.033, "formation_energy_ev_per_atom": -3.43, "static_dielectric_constant": 28.854, "refractive_index": 2.373, "tauc_gap_ev": 4.045, "bulk_modulus_gpa": 100.196, "shear_modulus_gpa": 50.127, "electronic_dielectric_constant": 5.337, "hse06_gap_between_levels_at_gamma_ev": 4.188, "failures": [], "structure_from_the_learned_potential": {"cubic_cell_side_angstrom": 10.374, "positions_angstrom": {"O": [[2.733, 2.12, 9.805], [0.056, 3.955, 2.641], [8.102, 8.774, 3.61], [8.075, 0.177, 9.164], [7.418, 4.608, 6.061], [7.056, 3.401, 3.259], [0.282, 2.904, 5.285], [10.221, 2.133, 0.357], [9.474, 1.215, 2.966], [7.904, 7.214, 5.596], [5.116, 0.259, 8.906], [9.364, 2.918, 7.607], [7.892, 6.047, 3.452], [0.41, 7.659, 6.023], [0.335, 0.924, 8.708], [6.638, 9.52, 1.105], [5.321, 8.736, 6.446], [4.981, 4.342, 1.842], [3.948, 5.448, 7.674], [4.672, 1.945, 3.241], [4.367, 0.569, 0.967], [1.62, 6.074, 8.535], [2.893, 2.968, 5.174], [3.71, 7.195, 9.635], [4.149, 2.79, 7.769], [10.249, 9.732, 0.66], [1.785, 1.203, 1.829], [6.995, 0.615, 3.568], [8.06, 8.359, 7.986], [2.6, 4.87, 0.247], [2.533, 9.628, 9.861], [2.479, 4.12, 3.049], [5.849, 6.325, 6.62], [0.268, 8.478, 8.635], [5.235, 7.441, 1.238], [7.184, 5.676, 1.072], [0.2, 0.168, 5.959], [1.964, 5.361, 5.904], [5.348, 3.227, 5.573], [6.675, 2.533, 8.471], [2.628, 0.681, 6.901], [2.655, 9.036, 2.197], [2.627, 0.296, 4.429], [0.343, 9.047, 3.835], [5.691, 8.236, 8.795], [8.184, 2.06, 5.328], [9.332, 5.894, 7.998], [5.45, 0.781, 5.717], [7.718, 9.976, 5.974], [8.378, 7.582, 0.02], [5.816, 7.503, 3.745], [0.949, 6.149, 3.6], [8.112, 3.722, 0.089], [6.99, 5.512, 8.683], [3.114, 7.984, 4.637], [1.529, 3.577, 7.879], [9.895, 5.237, 5.455], [4.84, 9.69, 3.148], [2.823, 8.214, 7.39], [4.793, 4.221, 9.668], [1.33, 7.419, 0.652], [6.417, 2.074, 0.86], [4.903, 5.273, 4.268], [9.672, 7.408, 2.162], [10.146, 5.29, 0.208], [3.202, 6.363, 2.123]], "Ti": [[6.557, 5.942, 4.739], [4.472, 7.347, 7.607], [0.64, 6.103, 6.947], [1.5, 0.88, 10.157], [6.781, 3.881, 1.562], [3.949, 1.84, 6.168], [0.216, 2.246, 2.106], [1.265, 4.432, 4.562], [2.818, 4.398, 8.774], [8.53, 5.559, 9.994], [6.01, 0.587, 1.961], [1.867, 7.828, 9.282], [6.518, 2.159, 4.603], [4.283, 5.731, 0.732], [0.648, 8.693, 1.904], [4.11, 3.73, 3.748], [3.239, 0.459, 2.819], [9.161, 8.99, 9.495], [7.767, 6.671, 7.355], [8.983, 3.616, 5.98], [3.904, 7.808, 3.09]], "Zr": [[6.229, 9.277, 4.71], [1.874, 9.229, 5.758], [7.382, 7.56, 1.923], [5.732, 4.297, 7.572], [9.142, 0.055, 4.52], [4.85, 2.073, 9.738], [0.949, 1.842, 7.003], [8.618, 2.135, 9.299], [4.59, 9.037, 10.328], [6.589, 9.853, 7.712], [1.179, 5.489, 1.661], [9.596, 7.117, 4.243]]}}, "structure_relaxed_by_dft": {"cubic_cell_side_angstrom": 10.373, "positions_angstrom": {"O": [[2.722, 2.076, 9.807], [0.049, 3.954, 2.647], [8.111, 8.785, 3.618], [8.058, 0.166, 9.192], [7.421, 4.593, 6.044], [7.021, 3.413, 3.261], [0.292, 2.906, 5.298], [10.213, 2.129, 0.366], [9.473, 1.223, 2.963], [7.897, 7.215, 5.596], [5.106, 0.252, 8.92], [9.351, 2.921, 7.61], [7.901, 6.048, 3.461], [0.414, 7.664, 6.019], [0.302, 0.912, 8.715], [6.639, 9.5, 1.121], [5.332, 8.738, 6.444], [4.978, 4.328, 1.825], [3.959, 5.459, 7.66], [4.655, 1.938, 3.235], [4.373, 0.564, 0.978], [1.628, 6.079, 8.527], [2.891, 2.984, 5.168], [3.703, 7.188, 9.636], [4.144, 2.782, 7.762], [10.266, 9.728, 0.654], [1.783, 1.183, 1.831], [6.988, 0.624, 3.575], [8.065, 8.372, 7.98], [2.591, 4.863, 0.248], [2.532, 9.613, 9.863], [2.468, 4.114, 3.042], [5.856, 6.316, 6.592], [0.27, 8.449, 8.618], [5.237, 7.415, 1.233], [7.19, 5.672, 1.078], [0.197, 0.174, 5.965], [1.966, 5.367, 5.914], [5.337, 3.242, 5.562], [6.667, 2.524, 8.462], [2.624, 0.685, 6.909], [2.674, 9.026, 2.194], [2.638, 0.301, 4.435], [0.354, 9.055, 3.841], [5.694, 8.231, 8.79], [8.194, 2.068, 5.318], [9.327, 5.905, 7.99], [5.453, 0.794, 5.721], [7.718, 9.989, 5.982], [8.381, 7.583, 0.019], [5.829, 7.5, 3.738], [0.958, 6.156, 3.604], [8.106, 3.724, 0.081], [6.989, 5.513, 8.673], [3.112, 7.981, 4.64], [1.526, 3.571, 7.894], [9.904, 5.245, 5.46], [4.844, 9.685, 3.153], [2.834, 8.216, 7.387], [4.786, 4.229, 9.659], [1.334, 7.415, 0.659], [6.425, 2.063, 0.852], [4.882, 5.292, 4.236], [9.672, 7.424, 2.162], [10.142, 5.308, 0.207], [3.2, 6.357, 2.114]], "Ti": [[6.555, 5.926, 4.735], [4.475, 7.35, 7.594], [0.638, 6.119, 6.958], [1.473, 0.861, 10.17], [6.781, 3.879, 1.549], [3.94, 1.84, 6.161], [0.225, 2.249, 2.112], [1.281, 4.428, 4.571], [2.796, 4.438, 8.762], [8.524, 5.561, 9.989], [6.021, 0.582, 1.957], [1.869, 7.848, 9.301], [6.523, 2.168, 4.618], [4.284, 5.725, 0.72], [0.658, 8.695, 1.916], [4.117, 3.736, 3.73], [3.253, 0.464, 2.821], [9.164, 8.985, 9.486], [7.764, 6.683, 7.353], [8.999, 3.623, 5.979], [3.907, 7.793, 3.093]], "Zr": [[6.239, 9.272, 4.708], [1.874, 9.234, 5.755], [7.395, 7.558, 1.932], [5.73, 4.287, 7.564], [9.134, 0.064, 4.52], [4.826, 2.068, 9.735], [0.938, 1.831, 7.015], [8.606, 2.124, 9.302], [4.597, 9.027, 10.333], [6.588, 9.863, 7.717], [1.178, 5.489, 1.667], [9.607, 7.117, 4.25]]}}, "run_times": ["melt and quench on the learned potential PET-MAD-S 1.6 (with VASP's single points, to correct its pressure), 6 runs (99 to 102 atoms): 3,569 to 9,326 s each on 4 vCPUs (AMD EPYC, Intel Xeon).", "r²SCAN+rVV10 relaxation in VASP, 6 runs (99 to 102 atoms): 279 to 14,910 s each on 16 vCPUs (AMD EPYC, Intel Xeon).", "r²SCAN response to a field in VASP, 4 runs (99 to 102 atoms): 1,264 to 2,320 s each on 16 vCPUs (AMD EPYC, Intel Xeon).", "r²SCAN+rVV10 force constants in VASP, 4 runs (99 to 102 atoms): 952 to 2,000 s each on 16 vCPUs (AMD EPYC).", "r²SCAN+rVV10 elastic constants in VASP, 5 runs (99 to 102 atoms): 816 to 3,364 s each on 16 vCPUs (AMD EPYC, Intel Xeon).", "HSE06 levels in VASP, 4 runs (99 to 102 atoms): 198 to 463 s each on 16 vCPUs (AMD EPYC, Intel Xeon).", "r²SCAN optical spectrum in VASP, 4 runs (99 to 102 atoms): 830 to 1,517 s each on 16 vCPUs (AMD EPYC, Intel Xeon)."]}